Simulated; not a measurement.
{"formula": "SrCaNF", "space_group": "R3m", "property": "point defect", "of": {"defect": "Li on Sr's site"}, "method": {"name": "HSE06 supercell at one k-point, with the atoms held where r²SCAN left them after a search in PBEsol, and corrected for its size", "program": "VASP 6.6.1, with our DFT code for the band gap and the permittivities, and pydefect 0.10.1 for the correction", "known_error": "Only two deep acceptors' levels were checked, which were 0.06 and 0.13 eV deeper than measured; it binds localised holes less deeply than our study in r²SCAN, by up to 2 eV in the widest gaps."}, "notes": ["Charges from +1 to −1 were calculated, in a supercell of 48 atoms whose images lie 9.6 Å apart. There, at one mean-value k-point, away from Γ, VASP relaxed eight defect structures with PBEsol, and then, with r²SCAN, the best at each charge that the defect held. A relaxation stops, often at its first step in the second functional, once it is predicted to gain under 4 meV more in the first or 8 meV in the second, and that gain is counted. One that runs out of steps may have up to 50 meV left. The size correction (after Kumagai and Oba) uses a static permittivity of 12 to 22 by axis.", "Only the nearest neighbours are listed, so longer bonds may be left out.", "The remaining notes are on the crystal's structure and ground state.", "The gap in r²SCAN is typically 20 to 30% too narrow, by our tests."], "caution": "Some of these results are doubtful; see the notes after them.", "structure": {"cell": {"a": 3.644, "c": 17.791}, "sites": [["Sr", "3a", 0, 0, 0], ["Ca", "3a", 0, 0, 0.4805], ["N", "3a", 0, 0, 0.7462], ["F", "3a", 0, 0, 0.2378]], "relaxed_in": "r²SCAN", "starting_structure": "a calculated one from the Open Quantum Materials Database"}, "values": {"host_band_gap_eV": 2.85, "stable_charges": [0, -1], "further_charges_may_be_stable": true, "transition_levels": [{"charges": "0/-1", "above_valence_band_eV": 0.6, "below_conduction_band_eV": 2.25}]}, "ground_state": {"method": "r²SCAN", "program": "our DFT code", "energy_above_hull_meV_per_atom": 21, "magnetic_order": "none"}, "notes_on_the_results": {"notes": ["VASP then ran HSE06 on two of the defect's structures and on the perfect cell, with the atoms held. Those are the states that were stable in r²SCAN or might become so, and the hybrid hasn't tested any other charge. The valence-band top is the perfect cell's highest level, moved by r²SCAN's step from its k-point to the true top, and the gap of 2.9 eV is HSE06's by our DFT code.", "As the Fermi level rises through the gap, the defect's charge goes from 0 to −1. (0/−1) lies 0.60 eV above the valence-band top and 2.25 eV below the conduction-band bottom. No positive state was found to be stable in the gap (but no starting structure put a second hole into the first one's distortion).", "Counting from the valence-band top, the study from r²SCAN's energies, in the same gap, has (0/−1) at 0.79 eV. That study's energy at a charge of 0 isn't plain r²SCAN's, whose self-interaction tends to spread a carrier. The trapped hole's energy is taken from its orbital, as calculated in the same structure without that carrier.", "At a charge of −1, it has 3 N at 2.18 Å, where Sr had 3 N at 2.54 Å and 3 F at 2.70 Å (of which 3 F are now 3.51 Å away), and lies 0.8 Å off the site. At a charge of 0, with one unpaired electron and 71% of the atoms' spin on one N, it has 3 N at 2.14 to 2.17 Å, where Sr had 3 N at 2.54 Å and 3 F at 2.70 Å (of which 3 F are now 3.48 to 3.55 Å away), and lies 0.9 Å off the site.", "With self-interaction taken out, the study in r²SCAN traps a hole 0.79 eV from the valence-band top, at a charge of 0. Methods can differ by half an eV or more on such a carrier, even on one structure.", "HSE06 often makes so wide a gap too narrow, by a few tenths of an eV or, in the widest, by over 2 eV, so levels may lie further from one edge or both than is given, and one just inside the true gap may be missed."]}, "run_times": {"this_property": ["Our DFT code, r²SCAN single point (4 atoms, 196 k-points): 6 s on 4 vCPUs (Intel Xeon).", "Our DFT code, HSE06 single point with band energies (4 atoms, 196 k-points, bands at 2 k-points): 16 s on 16 vCPUs (AMD EPYC).", "Our DFT code, r²SCAN single point with band energies (4 atoms, 256 k-points, bands at 4 k-points): 6 s on 4 vCPUs (Intel Xeon).", "Our DFT code, r²SCAN DFPT Γ-point phonons, permittivity and Born charges with their ground state (4 atoms, 242 k-points, further k-points of its own for the field's response): 27 s on 4 vCPUs (Intel Xeon).", "pydefect, finite-size charge corrections, 13 runs: 1 to 3 s each on 4 vCPUs, summing to 21 s.", "Its runs, timed or not, include those on the perfect crystal, and the semilocal search for the defect's structures."]}}